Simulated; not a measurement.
{"title": "Selective deposition: binding and first reactions of MoCl₅ [molybdenum pentachloride] on amorphous TiO₂ with 4.1 OH per nm²", "notation": "A star marks what is bound to the surface.", "series": [{"series": "Selective deposition: MoCl₅ [molybdenum pentachloride] on each surface", "what_changes": "the surface"}, {"series": "Selective deposition: each precursor on amorphous TiO₂ with 4.1 OH per nm²", "what_changes": "the precursor"}], "method": {"slab": "The slab is a free film of fixed area, which a learned potential quenched from the melt and r²SCAN+rVV10 relaxed. Its lower part is held, and its back is bare. r²SCAN+rVV10 chose the places of three split water molecules on top, and found none of the potential's annealed forms lower. For this record DFT relaxed all but the 47 held atoms of the slab's 117 (Ti₃₆H₆O₇₅), in a periodic cell of 13.00 by 13.00 Å at 120° (1.46 nm²) that is 30 Å high.", "dft": "Plane-wave PAW DFT, with a cutoff of 540 eV (around which the plane waves fade out), the Γ point alone, Gaussian smearing of 0.01 eV and a dipole correction. Each gas is one molecule in a box, at the same cutoff. Structures were converged on r²SCAN+rVV10's own forces, to 0.03 eV/Å unless a doubt says otherwise, by our optimiser, in which a learned potential only chooses the next point. Each energy is then a single point with a search for lower electronic states, magnetic ones included. The values in HSE06-D3(BJ), optB88-vdW and rev-vdW-DF2 are such single points on r²SCAN+rVV10's structures, and not those methods' own minima or saddles. ωB97M-V was run only where r²SCAN+rVV10 gives the slab a gap of over 1.2 eV in all the states concerned.", "search_for_poses": "Poses of the whole molecule were proposed by the learned potential PET-MAD-S 1.6.0 and another learned potential, from 208 starts and by brief heating. DFT relaxed 7 of the lowest. The bound state is the lowest that stayed whole, of those and of the reactions' own starts, and a lower one may exist.", "search_for_reactions": "The sorts of reaction were chosen by rule, from the molecule's groups and the face's sites. Each was searched with the potential PET-MAD (PET-MAD-S 1.6, learned from r²SCAN without spin), with D3(BJ) added, from many docked starts at a few sites of each kind and from the lowest poses, by climbing from half-made bonds and by driving them. A second search with a learned potential proposed further paths. DFT followed the likeliest paths of the likeliest sorts, going by their tops and by how firmly their products are held. A product is its own path's, and a lower one may lie at another site. A saddle has a negative curvature in DFT, and was followed down on both sides. No barrier was searched for between the gas, the bound state and a path's own start. A lower path, or another reaction altogether, may exist.", "warnings": "The optimiser's points go through the program's interface for dynamics, which can warn of a trajectory's energy whenever the search jumps to an unrelated structure. A real change of electronic state at a given structure shows against its single point, and is then listed as a doubt.", "states": "All of these are r²SCAN+rVV10's, unless a key names another method. An atom's number is its place in the cell, and a bonded neighbour is any atom within about 1.3 times the sum of the covalent radii, which at a saddle can be a mere contact. Energies count from the surface before the step, with any arriving gas far away. An imaginary wavenumber is from DFT's curvature along a direction that the optimiser's model gave, so its size is a lower limit. Atoms' moments are Hirshfeld's. A slab's gap and edges are those of the whole thin slab at its k-points, surface states and underside included, so they aren't the material's own. Where a molecule has no bound empty level, its LUMO is a state of its box. The dipole is the whole cell's, and is positive where its positive end is on top. Positions are those of the molecule and the atoms that hold it, with the vacuum along +z."}, "known_errors": ["This method's transition states missed our check against measurements: r²SCAN+rVV10 put 18 of 19, mostly of small molecules on silicon and metals, lower against the gas than experiments do, and was off by 0.38 eV on average (76% of their mean size, or 3.7 decades in a rate at 250 °C), and rev-vdW-DF2 by 0.30 eV (59%). A second check judged r²SCAN+rVV10's mean errors by pass marks that we fixed beforehand. Its measurements are mostly of small molecules, and its desorptions mostly of weakly bound ones, near 200 K. The 55 free-energy barriers to desorption from metals were 22% off, mostly too high, which passes, but is no better than guessing one value for all (rev-vdW-DF2 was 30% off, mostly too low, and misses). Without Au and Ag r²SCAN+rVV10's error is 32%, which would miss. The 31 on bare oxides and graphite were 18% off, which passes (rev-vdW-DF2 was 29% off, and misses). The 20 prefactors of desorption were 1.5 decades off, mostly too high, which only just passes, but is no better than guessing one value for all. The 16 free-energy barriers to a first reaction on metals were 26% off, mostly too low, which misses (rev-vdW-DF2 was 26% off, mostly too low, and misses). The 14 free-energy barriers to a layer's decomposition on metals were 51% off, mostly too high, which misses, and is no better than guessing one value for all (rev-vdW-DF2 was 50% off, and misses). The worst was four times too high, in a perfect layer that left its fragments no free site, and 3 more layers gave no value. The 10 chances that a precursor reacts at a collision were 4.2 decades off, too high in 8, which misses, and is no better than guessing one value for all (rev-vdW-DF2 was 4.0 decades off, too high in 8, and misses). About half of those references are our estimates from the dose that saturates a face, whereas the calculation is for its best site. The 12 chances that H₂ or CH₄ reacts at a collision with a metal were 1.6 decades off, too high in 12, which passes (rev-vdW-DF2 was 1.0 decades off, too high in 10, and passes). The 43 full layers' densities were 27% off, which misses. On metals the outcome was right for 42 of 43 molecules that react on heating, and 18 of 27 that leave whole, which misses. Another 5 of its slowest cases hadn't ended. No rate was checked for a precursor of Mo, Ru or Hf, on a native oxide, or for any precursor on a layer.", "In r²SCAN+rVV10, 39 bound states moved by 0.02 eV on average (1% of the binding), and by 0.2 eV at most. The tops of 34 fastest reactions moved by 0.11 eV (11% of the barrier): four were lower by 0.1 to 0.5 eV, and three were higher, the worst by 0.8 and 1.2 eV. Once a slower reaction's top fell by 0.5 eV, which made it the fastest. Both searches share their potentials and their rules for sites, so they can miss the same path.", "Outside the rates, energies are electronic ones, extrapolated to no smearing, with no zero-point, thermal or entropy terms and no spin–orbit coupling. They hold for this slab and coverage, and the slab's size wasn't varied for this case.", "The face is one ideal slab, without steps, defects or impurities other than any that its description names, and it carries one such molecule in each cell.", "These are calculated steps on ideal slabs, and no forecast of whether or where a film grows, even where the methods agree. A rule that we built on such steps called 22 of 50 published cases of selective deposition rightly (44%), where always saying “no selectivity” gets 25."], "doubts": ["Some of these results are doubtful; see the notes after them."], "binding": {"value": {"quantity": "adsorption energy, which is negative where it binds. With its sign turned it's the barrier to desorption, if none lies in the way of adsorption", "eV": {"r²SCAN+rVV10": -1.52, "HSE06-D3(BJ)": -1.62, "optB88-vdW": -1.39, "rev-vdW-DF2": -1.21}, "agreement": "The slab's 4 methods with dispersion agree on the sign, and span 0.41 eV, or 27% of r²SCAN+rVV10's value."}, "relaxed_poses_above_the_lowest_in_r²SCAN+rVV10_eV": "0.00 (it reacted), 0.21 (it reacted), 0.48, 0.48, 0.57, 0.57, 0.64. These are the relaxations' own energies, before any search for a lower magnetic state.", "held_by": "1 bond between its Mo and the face's O, 2 bonds between its Cl and the face's Ti and 1 hydrogen bond between its Cl and the face's H", "shortest_distances_Å": {"its Mo to the face's O": 1.76, "its Cl to the face's Ti": 2.46, "its Cl to the face's H": 2.37}, "its_most_stretched_bond": "Mo–Cl, by 19%", "states": {"the surface alone": {"bonded_neighbours_Å": {"Ti67": "O38 1.79, O109 1.80, O74 1.83, O24 1.86", "O109": "H110 0.97, Ti67 1.80"}, "bader_charges_e": {"Ti67": 2.28, "O109": -1.14}, "gap_eV": {"r²SCAN+rVV10": 3.22, "HSE06-D3(BJ)": 4.4}, "band_edges_from_the_vacuum_eV": {"r²SCAN+rVV10": {"highest_filled": -7.82, "lowest_empty": -4.6}, "HSE06-D3(BJ)": {"highest_filled": -8.55, "lowest_empty": -4.15}}, "dipole_e_Å": 0.3}, "the free molecule": {"bonded_neighbours_Å": {"Mo118": "Cl123 2.22, Cl122 2.24, Cl119 2.24, Cl121 2.31, Cl120 2.31", "Cl119": "Mo118 2.24"}, "bader_charges_e": {"Mo118": 2.08, "Cl119": -0.39}, "moments_muB": {"molecule": 1.0, "Mo118": 0.79}, "homo_lumo_gap_eV": {"r²SCAN+rVV10": 0.49, "HSE06-D3(BJ)": 1.66}}, "the bound molecule": {"bonded_neighbours_Å": {"Ti67": "O38 1.79, O24 1.87, O74 1.90, O109 2.09, Cl119 2.46, Cl120 2.48", "O109": "Mo118 1.76, Ti67 2.09", "Mo118": "O109 1.76, Cl122 2.26, Cl123 2.28, Cl121 2.30, Cl120 2.59, Cl119 2.66", "Cl119": "Ti67 2.46, Mo118 2.66"}, "bader_charges_e": {"Ti67": 2.3, "O109": -0.96, "Mo118": 2.21, "Cl119": -0.62, "sum over the atoms from the gas": -0.45}, "moments_muB": {"cell": 1.0, "Mo118": 0.8, "Cl122": 0.11}, "gap_eV": {"r²SCAN+rVV10": 1.0, "HSE06-D3(BJ)": 2.34}, "dipole_e_Å": -0.43}}, "vibrations": {"method": "r²SCAN+rVV10, harmonic, with imaginary wavenumbers written as negative", "moving_atoms": "HCl5MoO2", "zero_point_energy_less_the_reactants_eV": 0.05, "wavenumbers_per_cm": [3541, 837, 832, 571, 528, 445, 431, 400, 374, 360, 328, 251, 242, 229, 194, 178, 170, 164, 134, 124, 104, 90, 85, 83, 43, 27, 20]}, "positions_Å": "O24 6.74 8.26 15.65; O38 4.02 8.89 16.27; Ti67 5.21 7.55 16.45; O74 4.74 6.53 14.91; O109 6.46 6.09 17.27; Mo118 6.05 5.90 18.97; Cl119 3.70 6.10 17.75; Cl120 5.92 8.47 18.64; Cl121 5.87 3.60 18.95; Cl122 8.08 5.93 19.97; Cl123 4.77 6.31 20.81"}, "notes_on_the_binding": ["HSE06-D3(BJ)'s values are less sure, since the program warned of the bound molecule (dispersion reference change)."], "reactions": [{"sort": "exchange of its Cl with the face's O–H", "equation": "O–H* + MoCl₅ → O–MoCl₄* + HCl", "reacting_bonds": {"where_the_path's_search_began": "at an OH bonded to one Ti, with that group's own hydrogen", "bonds_to_form": ["H116–Cl119", "Mo118–O115"], "bonds_to_break": ["O115–H116"], "bonds_free_to_break_or_stay": ["Mo118–Cl119"]}, "outcome": "Two saddles were found on the path.", "values": [{"quantity": "barrier, from the bound molecule to the highest saddle", "eV": {"HSE06-D3(BJ)": 0.51, "optB88-vdW": 0.49, "rev-vdW-DF2": 0.5}}, {"quantity": "energy of the highest saddle, from the reactants apart", "eV": {"r²SCAN+rVV10": -0.98, "HSE06-D3(BJ)": -1.12, "optB88-vdW": -0.9, "rev-vdW-DF2": -0.71}, "agreement": "The slab's 4 methods with dispersion agree on the sign, and span 0.41 eV, or 42% of r²SCAN+rVV10's value."}, {"quantity": "reaction energy with all the products on the surface, from the reactants apart", "eV": {"r²SCAN+rVV10": -1.82, "HSE06-D3(BJ)": -2.0, "optB88-vdW": -1.73, "rev-vdW-DF2": -1.5}, "agreement": "The slab's 4 methods with dispersion agree on the sign, and span 0.50 eV, or 27% of r²SCAN+rVV10's value."}, {"quantity": "reaction energy with the by-product in the gas, from the reactants apart", "eV": {"r²SCAN+rVV10": -1.39, "HSE06-D3(BJ)": -1.6, "optB88-vdW": -1.32, "rev-vdW-DF2": -1.15}, "agreement": "The slab's 4 methods with dispersion agree on the sign, and span 0.45 eV, or 32% of r²SCAN+rVV10's value."}, {"quantity": "desorption energy of the by-product, which includes the surface's relaxation afterwards, with no barrier searched for", "eV": {"r²SCAN+rVV10": 0.44, "HSE06-D3(BJ)": 0.4, "optB88-vdW": 0.41, "rev-vdW-DF2": 0.35}, "agreement": "The slab's 4 methods with dispersion agree on the sign, and span 0.09 eV, or 20% of r²SCAN+rVV10's value."}], "states": [{"state": "the path's start", "is": "a minimum", "energy_eV": -1.5, "lengths_Å": {"H116–Cl119": 2.73, "Mo118–O115": 2.07, "O115–H116": 0.97, "Mo118–Cl119": 2.4}, "bonded_neighbours_Å": {"O115": "H116 0.97, Ti100 2.01, Mo118 2.07", "H116": "O115 0.97", "Mo118": "O115 2.07, Cl122 2.25, Cl123 2.26, Cl120 2.28, Cl119 2.40, Cl121 2.42", "Cl119": "Mo118 2.40, Ti28 2.80"}, "bader_charges_e": {"O115": -1.17, "H116": 0.61, "Mo118": 2.21, "Cl119": -0.54, "sum over the atoms from the gas": -0.1}, "moments_muB": {"cell": 1.0, "Mo118": 0.8}, "gap_eV": {"r²SCAN+rVV10": 0.54, "HSE06-D3(BJ)": 1.69}, "dipole_e_Å": 0.01, "other_bonds_since_the_reactants": "Ti28–Cl119 and Ti100–Cl121 formed"}, {"state": "saddle 1", "is": "a saddle", "energy_eV": -0.98, "lengths_Å": {"H116–Cl119": 1.72, "Mo118–O115": 1.89, "O115–H116": 1.07, "Mo118–Cl119": 3.34}, "angles_deg": {"O115–H116–Cl119": 158, "Mo118–Cl119–H116": 42, "H116–O115–Mo118": 102, "Cl119–Mo118–O115": 55}, "imaginary_wavenumber_per_cm": 62, "bonded_neighbours_Å": {"O115": "H116 1.07, Mo118 1.89, Ti100 2.08", "H116": "O115 1.07", "Mo118": "O115 1.89, Cl123 2.21, Cl122 2.22, Cl120 2.28, Cl121 2.41", "Cl119": "Ti28 2.55"}, "bader_charges_e": {"O115": -1.11, "H116": 0.59, "Mo118": 2.2, "Cl119": -0.62}, "moments_muB": {"cell": 1.0, "Mo118": 0.77}, "gap_eV": {"r²SCAN+rVV10": 0.75, "HSE06-D3(BJ)": 1.93}, "dipole_e_Å": 0.16, "other_bonds_since_the_reactants": "Ti28–Cl119 and Ti100–Cl121 formed"}, {"state": "intermediate 1", "is": "a minimum", "energy_eV": -1.84, "lengths_Å": {"H116–Cl119": 1.9, "Mo118–O115": 2.0, "O115–H116": 1.02, "Mo118–Cl119": 4.28}, "bonded_neighbours_Å": {"O115": "H116 1.02, Ti100 2.00, Mo118 2.00", "H116": "O115 1.02", "Mo118": "O115 2.00, O71 2.02, Cl123 2.25, Cl122 2.25, Cl120 2.26, Cl121 2.51", "Cl119": "Ti28 2.37"}, "bader_charges_e": {"O115": -1.16, "H116": 0.62, "Mo118": 2.28, "Cl119": -0.59}, "moments_muB": {"cell": 1.0, "Mo118": 0.78}, "gap_eV": {"r²SCAN+rVV10": 0.59, "HSE06-D3(BJ)": 1.77}, "dipole_e_Å": 0.01, "other_bonds_since_the_reactants": "Ti28–Cl119, O71–Mo118 and Ti100–Cl121 formed"}, {"state": "saddle 2", "is": "a saddle", "energy_eV": -1.76, "lengths_Å": {"H116–Cl119": 1.49, "Mo118–O115": 1.88, "O115–H116": 1.25, "Mo118–Cl119": 4.09}, "angles_deg": {"O115–H116–Cl119": 174, "Mo118–Cl119–H116": 21, "H116–O115–Mo118": 122, "Cl119–Mo118–O115": 34}, "imaginary_wavenumber_per_cm": 360, "bonded_neighbours_Å": {"O115": "H116 1.25, Mo118 1.88, Ti100 2.00", "H116": "O115 1.25, Cl119 1.49", "Mo118": "O115 1.88, O71 2.10, Cl122 2.25, Cl120 2.26, Cl123 2.27, Cl121 2.56", "Cl119": "H116 1.49, Ti28 2.59"}, "bader_charges_e": {"O115": -1.06, "H116": 0.52, "Mo118": 2.28, "Cl119": -0.52}, "moments_muB": {"cell": 1.0, "Mo118": 0.78}, "gap_eV": {"r²SCAN+rVV10": 0.71, "HSE06-D3(BJ)": 1.91}, "dipole_e_Å": -0.12, "other_bonds_since_the_reactants": "Ti28–Cl119, O71–Mo118 and Ti100–Cl121 formed"}, {"state": "the path's end", "is": "a minimum", "energy_eV": -1.83, "lengths_Å": {"H116–Cl119": 1.31, "Mo118–O115": 1.81, "O115–H116": 1.72, "Mo118–Cl119": 4.2}, "bonded_neighbours_Å": {"O115": "Mo118 1.81, Ti100 1.98", "H116": "Cl119 1.31", "Mo118": "O115 1.81, O71 2.14, Cl122 2.26, Cl120 2.27, Cl123 2.29, Cl121 2.58", "Cl119": "H116 1.31, Ti28 2.80"}, "bader_charges_e": {"O115": -1.0, "H116": 0.39, "Mo118": 2.28, "Cl119": -0.37}, "moments_muB": {"cell": 1.0, "Mo118": 0.78, "Cl122": 0.11}, "gap_eV": {"r²SCAN+rVV10": 0.92, "HSE06-D3(BJ)": 2.15}, "dipole_e_Å": -0.17, "other_bonds_since_the_reactants": "Ti28–Cl119, O71–Mo118 and Ti100–Cl121 formed"}, {"state": "the surface after the step", "is": "a minimum", "lengths_Å": {"Mo118–O115": 1.79}, "bonded_neighbours_Å": {"O115": "Mo118 1.79, Ti100 1.95", "Mo118": "O115 1.79, O71 2.18, Cl122 2.25, Cl120 2.28, Cl123 2.31, Cl121 2.59"}, "bader_charges_e": {"O115": -0.94, "Mo118": 2.27}, "moments_muB": {"cell": 1.0, "Mo118": 0.78, "Cl122": 0.11}, "gap_eV": {"r²SCAN+rVV10": 1.0, "HSE06-D3(BJ)": 2.23}, "band_edges_from_the_vacuum_eV": {"r²SCAN+rVV10": {"highest_filled": -6.39, "lowest_empty": -5.39}, "HSE06-D3(BJ)": {"highest_filled": -7.27, "lowest_empty": -5.04}}, "dipole_e_Å": -0.24, "other_bonds_since_the_reactants": "O71–Mo118 and Ti100–Cl121 formed"}, {"state": "the leaving gas", "is": "a molecule of HCl", "lengths_Å": {"H116–Cl119": 1.28}, "bonded_neighbours_Å": {"H116": "Cl119 1.28", "Cl119": "H116 1.28"}, "bader_charges_e": {"H116": 0.29, "Cl119": -0.29}, "homo_lumo_gap_eV": {"r²SCAN+rVV10": 7.77, "HSE06-D3(BJ)": 8.29}}], "positions_Å": {"saddle 1": "Ti28 2.64 10.07 15.88; Ti100 -0.26 8.05 15.16; O115 -0.57 8.59 17.15; H116 0.17 9.29 17.47; Mo118 -0.37 7.18 18.40; Cl119 1.62 9.85 18.21; Cl120 -1.63 8.37 19.88; Cl121 1.04 6.19 16.72; Cl122 1.17 6.66 19.92; Cl123 -1.72 5.43 18.40", "the surface after the step": "O71 -1.80 6.89 15.58; Ti100 -0.19 8.16 15.26; O115 -0.90 8.66 17.02; Mo118 -1.49 7.13 17.73; Cl120 -3.67 7.71 18.08; Cl121 0.83 6.42 16.83; Cl122 -0.86 7.29 19.88; Cl123 -1.88 4.86 17.69"}}, {"sort": "scission of its Mo–Cl bond", "equation": "MoCl₅ → MoCl₄* + Cl*, with one of the face's O pulled off it and onto the Mo", "reacting_bonds": {"where_the_path's_search_began": "with the molecule's Mo brought to an OH bonded to one Ti, and its Cl to a Ti atom bonded to four O, across the bond between those", "bonds_to_form": ["Mo118–O109", "Cl119–Ti67"], "bonds_to_break": ["Mo118–Cl119"], "bonds_free_to_break_or_stay": ["O109–Ti67"]}, "outcome": "One saddle was found on the path.", "doubts": ["Some of these results are doubtful; see the notes after them."], "values": [{"quantity": "barrier, from the bound molecule to the highest saddle", "eV": {"r²SCAN+rVV10": 0.11, "HSE06-D3(BJ)": 0.05, "optB88-vdW": 0.1, "rev-vdW-DF2": 0.1}, "agreement": "The slab's 4 methods with dispersion span 0.06 eV, or 55% of r²SCAN+rVV10's value."}, {"quantity": "energy of the highest saddle, from the reactants apart", "eV": {"r²SCAN+rVV10": -1.41, "HSE06-D3(BJ)": -1.57, "optB88-vdW": -1.3, "rev-vdW-DF2": -1.11}, "agreement": "The slab's 4 methods with dispersion agree on the sign, and span 0.46 eV, or 33% of r²SCAN+rVV10's value."}, {"quantity": "reaction energy with all the products on the surface, from the reactants apart", "eV": {"r²SCAN+rVV10": -2.03, "HSE06-D3(BJ)": -2.42, "optB88-vdW": -1.94, "rev-vdW-DF2": -1.75}, "agreement": "The slab's 4 methods with dispersion agree on the sign, and span 0.67 eV, or 33% of r²SCAN+rVV10's value."}], "notes": ["HSE06-D3(BJ)'s values are less sure, since the program warned of the path's start (dispersion reference change)."], "states": [{"state": "the saddle", "is": "a saddle", "energy_eV": -1.41, "lengths_Å": {"Mo118–O109": 1.73, "Cl119–Ti67": 2.36, "Mo118–Cl119": 3.17, "O109–Ti67": 2.19}, "angles_deg": {"Cl119–Mo118–O109": 63, "Ti67–O109–Mo118": 113, "Mo118–Cl119–Ti67": 71, "O109–Ti67–Cl119": 77}, "imaginary_wavenumber_per_cm": 41, "bonded_neighbours_Å": {"Ti67": "O38 1.78, O24 1.89, O74 1.90, O109 2.19, Cl119 2.36, Cl120 2.53", "O109": "Mo118 1.73, Ti67 2.19", "Mo118": "O109 1.73, Cl122 2.25, Cl123 2.28, Cl121 2.28, Cl120 2.55", "Cl119": "Ti67 2.36"}, "bader_charges_e": {"Ti67": 2.29, "O109": -0.94, "Mo118": 2.21, "Cl119": -0.63, "sum over the atoms from the gas": -0.45}, "moments_muB": {"cell": 1.0, "Mo118": 0.79}, "gap_eV": {"r²SCAN+rVV10": 1.04, "HSE06-D3(BJ)": 2.38}, "dipole_e_Å": -0.39, "other_bonds_since_the_reactants": "Ti67–Cl120 and O92–H110 formed, and O109–H110 parted"}, {"state": "the path's end", "is": "a minimum", "energy_eV": -2.03, "lengths_Å": {"Mo118–O109": 1.65, "Cl119–Ti67": 2.28, "Mo118–Cl119": 4.46, "O109–Ti67": 3.88}, "bonded_neighbours_Å": {"Ti67": "O38 1.77, O24 1.82, O74 1.88, Cl119 2.28, Cl120 2.65", "O109": "Mo118 1.65", "Mo118": "O109 1.65, Cl123 2.29, Cl121 2.35, Cl122 2.39, Cl120 2.43", "Cl119": "Ti67 2.28"}, "bader_charges_e": {"Ti67": 2.25, "O109": -0.72, "Mo118": 2.2, "Cl119": -0.59, "sum over the atoms from the gas": -0.62}, "moments_muB": {"cell": 1.0, "Mo118": 0.82}, "gap_eV": {"r²SCAN+rVV10": 0.97, "HSE06-D3(BJ)": 2.27}, "dipole_e_Å": -0.46, "other_bonds_since_the_reactants": "Ti67–Cl120 and O92–H110 formed, and O109–H110 parted"}], "notes_on_the_results": {"doubts": ["By the path's start, O109–H110 parted too. The energies include that."]}}], "other_sorts_that_were_searched": [{"sort": "a reaction in which the face's O–H bond parts", "equation": "MoCl₅ → MoCl₅(O)*, with what it took from the face in brackets", "outcome": "A proposed pose had this reaction, but DFT found no way to it from the gas."}], "rates": {"about": "Rates are by transition-state theory, from each named method's energies on r²SCAN+rVV10's structures, with a value for each temperature. The spread is the range of the methods' logarithms. rev-vdW-DF2 and optB88-vdW are close kin, so their agreement shows little. Gases are ideal, with their translation, rigid rotation, symmetry number and spin. Calculated vibrations are r²SCAN+rVV10's harmonic ones, of the whole molecule and of the surface's light atoms that it engages. A small imaginary one counts as real, and any under 50 cm⁻¹ is raised to that. Estimated vibrations come from a rule of ours, which turns a gas's rigid motions into soft vibrations and is fitted to calculated ones, so their prefactors are only typical ones. On 919 calculated states, most of them outside that fit, it misses the free energy's thermal part by 12% on average (about 13-fold in a rate at 280 °C), and by far more with bulky ligands, so it's shifted to match a like calculated state where there is one. Every site is taken to cover 0.2 nm², to match the calculated one, to ignore its neighbours and to trap each molecule that strikes it while it's empty. Desorption follows from that by detailed balance. “At once” marks a constant over kT/h, about 10¹³ s⁻¹, where this theory fails and no spread is given. A reaction's rate is how fast an unreacted site is converted for good, if that were its only reaction. A product can fall back until its by-product leaves, or until a further step uses it up, which is assumed to take a second. Only the time that a site spends unreacted is counted, so a rate can exceed that step's. The rate includes the wait for a molecule, so it can't exceed the collisions, and methods that all reach that limit may still differ on the barrier. Tunnelling, other conformers and a weakly bound molecule's free gliding are left out, so the spread isn't the whole error. These are single steps on an ideal face, and not rates of growth.", "celsius": [150, 250, 350, 450], "gas_pressure_Pa": 10, "log10_collisions_with_a_site_per_second": [4.2, 4.1, 4.1, 4.1], "the_whole_molecule": {"vibrations": "calculated", "entropy_of_adsorption_J_per_mol_K_at_250_C_and_1_bar": -199, "desorption": {"log10_prefactor_per_second_at_250_C": 18.3, "log10_rate_constant_per_second": {"r²SCAN+rVV10": [1.6, 4.8, 7.0, 8.5], "rev-vdW-DF2": [5.3, 7.8, 9.5, 10.6], "optB88-vdW": [3.1, 6.0, 8.0, 9.4], "HSE06-D3(BJ)": [0.3, 3.8, 6.1, 7.7], "spread": [5.0, 4.0, 3.4, 2.9]}}, "log10_share_of_sites_taken_if_it_did_not_react": {"r²SCAN+rVV10": [0.0, -0.8, -2.9, -4.4], "rev-vdW-DF2": [-1.1, -3.6, -5.3, -6.6], "optB88-vdW": [0.0, -1.9, -3.9, -5.3], "HSE06-D3(BJ)": [0.0, -0.2, -2.0, -3.7], "spread": [1.1, 3.4, 3.3, 2.9]}}, "reactions": [{"equation": "O–H* + MoCl₅ → O–MoCl₄* + HCl", "vibrations": "calculated and estimated", "over_its_transition_state_from_the_bound_molecule": {"log10_rate_constant_per_second": {"rev-vdW-DF2": [6.7, 7.9, 8.6, 9.2], "optB88-vdW": [6.8, 7.9, 8.7, 9.2], "HSE06-D3(BJ)": [7.8, 8.6, 9.1]}}, "log10_reverse_rate_constant_per_second": {"r²SCAN+rVV10": [2.0, 4.1, 5.6, 6.6], "rev-vdW-DF2": [2.6, 4.6, 6.0, 7.0], "optB88-vdW": [2.1, 4.2, 5.7, 6.7], "HSE06-D3(BJ)": [1.6, 3.8, 5.3, 6.4], "spread": [1.0, 0.8, 0.7, 0.6]}, "desorption_of_its_by_product": {"log10_rate_constant_per_second": {"r²SCAN+rVV10": [12.3, "at once", "at once", "at once"], "rev-vdW-DF2": ["at once", "at once", "at once", "at once"], "optB88-vdW": [12.5, "at once", "at once", "at once"], "HSE06-D3(BJ)": [12.7, "at once", "at once", "at once"]}}, "log10_chance_that_a_colliding_molecule_reacts_before_it_leaves": {"r²SCAN+rVV10": [0.0, 0.0, 0.0, -0.1], "rev-vdW-DF2": [0.0, -0.3, -0.9, -1.5], "optB88-vdW": [0.0, 0.0, -0.1, -0.4], "HSE06-D3(BJ)": [0.0, 0.0, 0.0, 0.0], "spread": [0.0, 0.3, 0.9, 1.5]}, "log10_rate_per_site_per_second_if_it_were_the_only_reaction": {"r²SCAN+rVV10": [4.2, 4.1, 4.1, 3.9], "rev-vdW-DF2": [4.2, 3.9, 3.2, 2.6], "optB88-vdW": [4.2, 4.1, 4.0, 3.7], "HSE06-D3(BJ)": [4.2, 4.1, 4.1, 4.1], "spread": [0.0, 0.2, 0.9, 1.5]}}, {"equation": "MoCl₅ → MoCl₄* + Cl*, with one of the face's O pulled off it and onto the Mo", "note": "By r²SCAN+rVV10 at 350 °C its product mostly falls back, so its rate rests on the assumed further step, and would be higher if that is quicker.", "vibrations": "calculated", "over_its_transition_state_from_the_bound_molecule": {"log10_rate_constant_per_second": {"r²SCAN+rVV10": [11.4, 11.6, 11.8, 11.9], "rev-vdW-DF2": [11.4, 11.7, 11.8, 12.0], "optB88-vdW": [11.5, 11.7, 11.9, 12.0], "HSE06-D3(BJ)": [12.0, 12.1, 12.2, 12.3], "spread": [0.6, 0.5, 0.4, 0.4]}}, "log10_reverse_rate_constant_per_second": {"r²SCAN+rVV10": [4.5, 6.0, 7.1, 7.8], "rev-vdW-DF2": [4.2, 5.8, 6.9, 7.7], "optB88-vdW": [4.2, 5.8, 6.9, 7.7], "HSE06-D3(BJ)": [1.8, 3.8, 5.2]}, "log10_rate_of_first_reaching_its_product_per_site_per_second": {"r²SCAN+rVV10": [4.2, 4.1, 4.1, 4.1], "rev-vdW-DF2": [4.2, 4.1, 4.1, 4.1], "optB88-vdW": [4.2, 4.1, 4.1, 4.1], "HSE06-D3(BJ)": [4.2, 4.1, 4.1, 4.1], "spread": [0.0, 0.0, 0.0, 0.0]}, "log10_rate_per_site_per_second_if_it_were_the_only_reaction": {"r²SCAN+rVV10": [4.2, 4.1, 1.9, -0.3], "rev-vdW-DF2": [4.2, 2.2, -0.4, -2.3], "optB88-vdW": [4.2, 3.8, 1.1, -1.0], "HSE06-D3(BJ)": [4.2, 4.1, 4.1, 2.4], "spread": [0.0, 1.9, 4.5, 4.7]}}]}, "notes_on_the_results": {"doubts": ["This is one patch of 1.5 nm² of one glass, whose sites differ from each other and from other patches'. It has a hollow about 5 Å deep. In r²SCAN+rVV10 its three water molecules gain 1.35, 1.05 and 0.44 eV in turn, so the last is too weakly bound to stay even in moist air, and the second would probably desorb in a hot, dry reactor.", "One of the face's protons moved to, or well towards, another atom under the bound molecule. The binding includes that, and no barrier to it was searched for.", "D3's coefficients for Mo switch near these structures, by a step of about 0.08 eV for each such atom, so HSE06-D3(BJ)'s values are less sure."]}, "run_times": ["placing of the adsorbate's starts, by geometry alone: 3 s on 4 vCPUs (AMD EPYC).", "relaxations with a learned potential, and not DFT, 2 runs (123 atoms): 2 to 34 s each on one shared H100.", "anneals by molecular dynamics, and relaxations with a learned potential, and not DFT, 4 runs (121 to 123 atoms): 36 to 75 s each on one shared H100.", "search for poses with the learned potential PET-MAD-S 1.6.0 and D3 (123 atoms): 1,070 s on 16 vCPUs (Intel Xeon).", "r²SCAN+rVV10 relaxation, with the learned potential PET-MAD choosing the steps, 14 runs (117 to 123 atoms): 47 to 791 s each on 16 vCPUs (AMD EPYC, Intel Xeon).", "r²SCAN+rVV10 single point, with a search for lower electronic states, 16 runs (117 to 123 atoms): 94 to 249 s each on 16 vCPUs (AMD EPYC).", "r²SCAN+rVV10 relaxation of a molecule in the DFT code, with the learned potential PET-MAD choosing the steps, 2 runs (2 to 6 atoms): 22 to 104 s each on 8 vCPUs (AMD EPYC).", "r²SCAN+rVV10 single point of a molecule in the DFT code, with a search for lower electronic states, 2 runs (2 to 6 atoms): 22 to 59 s each on 8 vCPUs (AMD EPYC).", "search for the step's paths with the learned potential PET-MAD and D3(BJ), 2 runs (123 atoms): 3,484 to 3,538 s each on 16 vCPUs (AMD EPYC).", "first guesses at the step's saddles with the learned potential PET-MAD and D3(BJ), 2 runs (123 atoms): 469 to 553 s each on 16 vCPUs (AMD EPYC).", "searches for saddles and their ends with a learned potential, and not DFT, 6 runs (123 atoms): 37 to 352 s each on one shared H100.", "turning groups about their bonds, with no energies, 2 runs: 1 to 2 s each on 4 vCPUs (AMD EPYC, Intel Xeon).", "checks of the proposed structures with the learned potential PET-MAD and D3(BJ), 2 runs (123 atoms): 339 to 429 s each on 8 vCPUs (AMD EPYC).", "r²SCAN+rVV10 search for saddles and their ends in the DFT code, with the learned potential PET-MAD choosing the steps, 3 runs (123 atoms): 3,018 to 7,614 s each on 16 vCPUs (AMD EPYC, Intel Xeon).", "rev-vdW-DF2 single point of a molecule in the DFT code, with a search for lower electronic states, 2 runs (2 to 6 atoms): 21 to 35 s each on 8 vCPUs (AMD EPYC).", "optB88-vdW single point of a molecule in the DFT code, with a search for lower electronic states, 2 runs (2 to 6 atoms): 21 to 36 s each on 8 vCPUs (AMD EPYC).", "HSE06-D3(BJ) single point of a molecule in the DFT code, with a search for lower electronic states (6 atoms): 16 s on one H200.", "rev-vdW-DF2 single point, with a search for lower electronic states, 2 runs (117 to 123 atoms): 44 to 148 s each on 16 vCPUs (AMD EPYC).", "optB88-vdW single point, with a search for lower electronic states, 2 runs (117 to 123 atoms): 42 to 138 s each on 16 vCPUs (AMD EPYC).", "HSE06-D3(BJ) single point, with a search for lower electronic states, 2 runs (117 to 123 atoms): 23 to 24 s each on one H200.", "rev-vdW-DF2 single points on 3 structures in the DFT code, with a search for lower electronic states (123 atoms): 338 s on 16 vCPUs (AMD EPYC).", "optB88-vdW single points on 3 structures in the DFT code, with a search for lower electronic states (123 atoms): 293 s on 16 vCPUs (AMD EPYC).", "HSE06-D3(BJ) single points on 3 structures in the DFT code, with a search for lower electronic states (123 atoms): 50 s on one H200.", "HSE06-D3(BJ) single point of a molecule in the DFT code, with a search for lower electronic states (2 atoms): 19 s on 8 vCPUs (AMD EPYC).", "rev-vdW-DF2 single points on 6 structures in the DFT code, with a search for lower electronic states (123 atoms): 857 s on 16 vCPUs (AMD EPYC).", "optB88-vdW single points on 6 structures in the DFT code, with a search for lower electronic states (123 atoms): 877 s on 16 vCPUs (AMD EPYC).", "HSE06-D3(BJ) single points on 6 structures in the DFT code, with a search for lower electronic states (123 atoms): 133 s on one H100.", "r²SCAN+rVV10 force constants by finite differences in the DFT code, 5 runs (117 to 123 atoms): 269 to 2,612 s each on 16 vCPUs (AMD EPYC, Intel Xeon).", "r²SCAN+rVV10 force constants by finite differences in the DFT code (6 atoms): 446 s on 8 vCPUs (AMD EPYC)."]}